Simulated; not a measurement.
{"formula": "FeHP2O7", "space_group": "P2_1/c", "property": "magnetic ground state among collinear orders", "method": {"name": "r²SCAN+U (U = 2.5 eV on Fe)", "program": "dft", "known_error": "On oxides and halides with a U in our tests, it told rightly whether a magnet has a net moment or is an antiferromagnet in 158 of 184, missed measured ordered moments by 0.3 μB on average, and gave an order to 10 of 11 that really have none. Its competing phases and elements may have used one too. Put on one zero, their energies agreed within 0.13 meV per atom in nine of ten, but about one magnetic run in fifty ended in another state."}, "notes": ["The moments are spins alone, and a site's is that within a sphere whose radius is about 0.4 of its atom's shortest bond.", "A label such as O1 counts that element's sites, in the structure's order.", "In our tests on oxides, the gap in r²SCAN with a U missed measured ones by 0.5 eV on average, and was about as often too wide as too narrow."], "caution": "Some of these results are doubtful; see the notes after them.", "values": {"magnetic_order": "antiferromagnetic", "kind_of_order_is_decided_in_this_method": true, "net_moment_μB_per_formula_unit": 0.0, "site_moments_μB": {"Fe": [4.02, -4.02], "O1": [0.08, -0.08], "O2": [0.08, -0.08], "O3": [0.07, -0.07], "O7": [0.07, -0.07]}, "list_of_orders": [{"order": "the ground state's order (spins opposed in all of the Fe–Fe pairs at 3.34 Å, none at 4.88 Å and all at 5.44 Å)", "energy_meV_per_magnetic_atom": -8.0}, {"order": "spins opposed in all of the Fe–Fe pairs at 3.34 Å, all at 4.88 Å and none at 5.44 Å", "energy_meV_per_magnetic_atom": -6.4}, {"order": "spins opposed in all of the Fe–Fe pairs at 3.34 Å, all at 4.88 Å and half at 5.44 Å", "energy_meV_per_magnetic_atom": -6.2}, {"order": "spins opposed in all of the Fe–Fe pairs at 3.34 Å, all at 4.88 Å and all at 5.44 Å", "energy_meV_per_magnetic_atom": -5.9}, {"order": "parallel spins", "energy_meV_per_magnetic_atom": 0}]}, "structure": {"cell": {"a": 4.884, "b": 12.829, "c": 8.774, "beta": 114.86}, "sites": [["Fe", "4e", 0.09, 0.1248, 0.4934], ["H", "4e", 0.4391, 0.1744, 0.0996], ["P", "4e", 0.2202, 0.6718, 0.7495], ["P", "4e", 0.4045, 0.0415, 0.2482], ["O", "4e", 0.0279, 0.1469, 0.6974], ["O", "4e", 0.1395, 0.7471, 0.1131], ["O", "4e", 0.1807, 0.0927, 0.2998], ["O", "4e", 0.2861, 0.5226, 0.1029], ["O", "4e", 0.2849, 0.5687, 0.6663], ["O", "4e", 0.4355, 0.0968, 0.1007], ["O", "4e", 0.4813, 0.1992, 0.6023]], "relaxed_in": "r²SCAN+U (U = 2.5 eV on Fe)", "starting_structure": "a calculated one from the Materials Project"}, "ground_state": {"method": "r²SCAN+U", "program": "dft", "energy_above_hull_meV_per_atom": 0}, "notes_on_the_results": {"notes": ["By their coarse meshes of k-points, the list's energies can be several meV off.", "Spins are opposed in all of the Fe–Fe pairs at 3.34 Å. The spins form alternating (010) layers, 3.2 Å apart.", "This is the lowest state found from 14 collinear starts. The list's distances and energies, per Fe, are from rougher runs with fewer k-points, on the structure relaxed from parallel spins. With the full k-points, and relaxed only where that promised a gain, this state lies 8.0 meV per Fe below parallel spins. Relaxing this order promised next to no gain, so its structure is the one to which the parallel start relaxed. The list leaves out further states, from −5.7 up."]}}